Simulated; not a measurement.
{"material": "amorphous SiO₂/largely crystalline HfO₂ with an oxide layer of Sn", "family": "dipole layers between amorphous silica and largely crystalline hafnia", "design": {"dopant": "Sn", "codopant": null, "share": 50}, "added_cations_1e14_per_cm2": {"Sn": 7.26}, "method": "Learned potentials made this structure. NEP89 quenched the two films, and PET-MAD relaxed them, and then, with every mass set to 25 u, melted the middle of the stack at 5000 K, held it at 3200 K for 4.5 ps, cooled it to 1400 K in 9 ps and then to 100 K, and relaxed it. r²SCAN at 500 eV (PAW, Γ point, dipole correction) then relaxed it for up to 12 steps, towards 0.12 eV/Å. Atoms tagged 0 stayed where the potentials put them, and those tagged 2 moved as one body. The undoped stacks' and crystalline oxides' values were calculated beforehand in the DFT code, with the same PAW files. A threshold shift is the vacuum step of a blank, which is the same stack with a layer of HfO₂, less this stack's.", "check_against_measurements": "This method missed its check: for six elements, differences between mean shifts were 0.32 V off, where 0.25 was allowed and predicting no change gives 0.44. That supports a large change's direction, and not its size. The other quantities are unchecked. No measured shift was compared for Sn.", "limits": "There is no silicon channel, gate metal or fixed charge, and the layer was put at the interface by hand. The potentials have no explicit long-range electrostatics. PET-MAD's energies favour large dipoles more than r²SCAN's do, so it probably exaggerates differences between layers. The slab's free faces can set its gap. The melt's height is fixed by an assumed volume for each oxide, which the added thickness mostly repeats.", "note": "This is one small glass. Its step scatters from glass to glass by 0.6 to 1.2 V, depending on the layer, so only the mean of many is a prediction. A state's shares are as the DFT code divides it among the atoms, and another division would give other shares.", "zero_of_the_shifts": "The blank only adds HfO₂ to HfO₂, which should shift nothing, yet its vacuum step lies 0.26 ± 0.05 V from that of the stack with no layer, for an unknown cause. So the zero of these shifts is unsure by about that much, and those from the blank were mostly more negative than the measured ones. This layer's mean shift is negative from the blank and positive from the stack with no layer, so the calculation doesn't show which way it moves a threshold.", "threshold_shift_of_all_cells_V": {"mean": -0.005, "standard_error": 0.066, "cells": 121, "mean_from_the_stack_with_no_layer": 0.246}, "r2SCAN": {"vacuum_step_hafnia_less_silica_eV": -1.523, "slab_gap_eV": 1.322, "highest_filled_state_shares": {"O": 0.95, "Si": 0.0, "Hf": 0.05, "Sn": 0.0}, "lowest_empty_state_shares": {"O": 0.52, "Si": 0.01, "Hf": 0.03, "Sn": 0.43}, "threshold_shift_V": -0.099, "largest_force_left_eV_per_angstrom": 0.121, "dopants": {"Sn": {"effective_coordination_number": 4.85, "oxygen_bond_angstrom": 2.02, "share_of_its_oxygens_on_Si": 0.32, "share_of_its_oxygens_on_Hf": 0.62}}, "Si_O_Si_bridges": 42, "oxygens_on_one_Si": 12, "O_O_bonds": 0}, "structure_from_the_learned_potentials": {"cell_angstrom": [10.5, 10.5, 29.0], "elements": "O Si O Si O O O Si Si Si Si O O O O O O O Si O O O O O O O O Si Si O O O Si Si Si Si O O O O O Si O Si Si O O Si O O O Si Si Si O O Si O O O O O O O O O O Si Si O O Si O O O O Hf O Hf O Hf O O O O O O O Hf O O O O Hf O Hf Hf Hf Hf Hf O O O O O O O O Hf Hf O O O O O O O O Hf Hf O O Hf O Hf O O Hf O Hf O Hf O O Hf O Hf O Hf Hf O Hf O O O Sn Sn O O O Sn O O O Sn O O O O Sn O Sn Sn O O Sn O O", "tags": "111000110111011110001100110111010010110011110001111000000001000001000001122112111111121221121221221122221211112111222112122222222112112122121122111111111111111111111111", "positions_angstrom": [[8.905, 8.129, 12.828], [2.552, 8.664, 15.416], [6.398, 2.658, 9.425], [8.991, 2.382, 6.19], [5.299, 9.043, 7.089], [9.316, 6.219, 5.104], [2.027, 8.322, 13.916], [7.528, 0.394, 11.399], [4.609, 7.704, 7.672], [1.821, 3.358, 10.879], [6.565, 2.984, 11.018], [8.576, 0.27, 12.608], [9.418, 9.768, 7.451], [6.072, 4.493, 14.09], [9.474, 5.236, 9.621], [3.589, 6.346, 13.182], [4.232, 5.262, 9.433], [3.86, 3.095, 7.977], [1.38, 1.75, 6.549], [6.755, 5.609, 5.096], [2.426, 1.848, 10.513], [4.924, 7.651, 9.244], [10.026, 8.776, 5.103], [5.055, 3.831, 5.837], [8.12, 3.419, 11.14], [8.292, 0.888, 10.018], [8.08, 2.36, 7.544], [5.454, 6.229, 9.893], [2.164, 7.054, 12.889], [1.911, 7.723, 11.381], [10.437, 7.407, 7.302], [6.446, 1.538, 11.786], [5.292, 5.45, 5.77], [2.692, 6.386, 6.121], [2.543, 0.784, 9.279], [8.342, 5.941, 8.73], [6.885, 5.635, 9.413], [0.217, 3.547, 11.26], [0.071, 2.704, 6.462], [8.96, 0.892, 5.485], [1.897, 4.162, 9.464], [9.606, 9.636, 13.105], [5.395, 3.161, 16.595], [1.017, 8.947, 10.79], [9.948, 10.167, 5.953], [8.339, 5.241, 7.289], [8.464, 3.611, 5.271], [7.428, 1.586, 8.804], [6.78, 9.452, 11.251], [1.892, 9.94, 9.884], [5.423, 3.972, 11.446], [4.161, 2.634, 6.455], [5.199, 0.071, 7.604], [8.218, 5.172, 5.67], [0.951, 0.298, 5.951], [2.693, 2.35, 5.783], [10.4, 7.28, 5.671], [2.547, 5.174, 7.214], [3.906, 0.121, 8.582], [10.327, 8.504, 9.74], [8.208, 7.57, 8.57], [5.4, 6.366, 7.137], [3.919, 6.022, 5.087], [6.625, 0.3, 8.312], [1.715, 1.569, 8.112], [0.36, 9.698, 12.079], [4.995, 1.237, 6.478], [9.597, 8.398, 8.301], [3.162, 4.442, 8.542], [3.12, 7.67, 7.015], [1.366, 6.71, 5.269], [9.364, 4.432, 11.06], [2.227, 7.434, 16.414], [1.841, 9.722, 23.909], [1.842, 6.224, 23.913], [9.907, 7.288, 15.354], [1.336, 6.323, 17.766], [1.84, 2.722, 23.91], [3.924, 8.095, 19.786], [5.582, 9.717, 20.21], [9.59, 1.1, 19.534], [10.457, 4.474, 18.09], [0.243, 2.821, 20.242], [0.205, 6.15, 20.26], [0.964, 6.013, 13.124], [4.246, 4.474, 21.9], [4.161, 8.888, 15.344], [9.496, 4.48, 21.899], [2.992, 7.973, 23.485], [8.08, 3.179, 16.736], [7.269, 6.625, 16.694], [9.5, 7.972, 21.9], [10.28, 9.742, 20.183], [2.989, 0.973, 23.482], [6.767, 0.975, 22.096], [6.753, 4.619, 15.897], [0.406, 9.722, 22.38], [5.657, 6.224, 22.384], [9.554, 7.856, 19.789], [6.612, 6.467, 18.796], [9.493, 0.979, 21.897], [1.521, 4.474, 22.095], [9.533, 9.726, 23.848], [9.531, 2.727, 23.85], [5.326, 6.505, 20.266], [9.534, 6.224, 23.855], [9.617, 9.905, 17.354], [3.567, 3.407, 14.551], [6.453, 9.807, 18.315], [6.628, 2.619, 18.412], [6.771, 4.476, 22.094], [4.819, 5.8, 16.138], [5.218, 0.91, 18.013], [2.71, 3.969, 12.02], [4.243, 0.974, 21.9], [7.094, 6.224, 23.913], [4.284, 9.725, 23.857], [7.77, 0.756, 18.718], [1.709, 3.05, 18.604], [8.238, 0.975, 23.481], [2.343, 7.236, 19.171], [4.284, 6.222, 23.853], [8.243, 7.973, 23.484], [1.526, 7.974, 22.094], [2.989, 4.472, 23.484], [7.09, 2.726, 23.911], [6.774, 7.973, 22.096], [5.653, 2.725, 22.383], [7.092, 9.723, 23.91], [4.157, 0.969, 19.833], [0.322, 1.592, 17.986], [5.654, 9.723, 22.384], [8.215, 6.123, 19.933], [5.201, 8.019, 18.071], [0.404, 2.724, 22.38], [2.682, 4.789, 18.225], [8.241, 4.475, 23.483], [1.518, 0.973, 22.093], [8.789, 8.282, 16.557], [0.406, 6.225, 22.384], [5.639, 2.468, 20.161], [3.31, 4.392, 16.26], [4.248, 7.98, 21.902], [4.28, 2.724, 23.852], [2.809, 2.486, 16.98], [6.9, 7.843, 12.354], [9.977, 3.778, 16.156], [6.674, 7.458, 14.216], [9.784, 9.837, 14.689], [8.325, 2.912, 19.601], [4.282, 1.532, 15.693], [7.835, 8.335, 18.799], [8.884, 5.606, 12.082], [6.5, 4.63, 18.238], [9.648, 6.258, 13.754], [1.303, 4.854, 16.014], [3.038, 9.856, 19.675], [5.686, 6.625, 11.456], [2.82, 2.346, 19.949], [9.435, 4.516, 19.865], [0.11, 2.184, 15.217], [4.351, 4.488, 13.023], [5.579, 7.677, 15.892], [1.972, 10.101, 15.922], [8.817, 4.82, 14.91], [0.23, 0.483, 16.148], [6.896, 9.241, 16.389], [10.062, 7.307, 17.932]]}, "structure_after_r2SCAN": {"cell_angstrom": [10.5, 10.5, 29.0], "elements": "O Si O Si O O O Si Si Si Si O O O O O O O Si O O O O O O O O Si Si O O O Si Si Si Si O O O O O Si O Si Si O O Si O O O Si Si Si O O Si O O O O O O O O O O Si Si O O Si O O O O Hf O Hf O Hf O O O O O O O Hf O O O O Hf O Hf Hf Hf Hf Hf O O O O O O O O Hf Hf O O O O O O O O Hf Hf O O Hf O Hf O O Hf O Hf O Hf O O Hf O Hf O Hf Hf O Hf O O O Sn Sn O O O Sn O O O Sn O O O O Sn O Sn Sn O O Sn O O", "tags": "111000110111011110001100110111010010110011110001111000000001000001000001122112111111121221121221221122221211112111222112122222222112112122121122111111111111111111111111", "positions_angstrom": [[8.883, 8.232, 12.984], [2.685, 9.1, 15.276], [6.438, 2.664, 9.45], [8.991, 2.382, 6.19], [5.299, 9.043, 7.089], [9.316, 6.219, 5.104], [2.395, 8.591, 13.776], [7.601, 0.423, 11.391], [4.609, 7.704, 7.672], [1.778, 3.33, 10.896], [6.569, 2.985, 11.037], [8.661, 0.338, 12.604], [9.418, 9.768, 7.451], [5.909, 4.482, 14.114], [9.461, 5.246, 9.645], [3.576, 6.282, 13.217], [4.237, 5.258, 9.441], [3.86, 3.095, 7.977], [1.38, 1.75, 6.549], [6.755, 5.609, 5.096], [2.413, 1.84, 10.522], [4.918, 7.658, 9.249], [10.026, 8.776, 5.103], [5.055, 3.831, 5.837], [8.073, 3.528, 11.256], [8.339, 0.926, 10.01], [8.08, 2.36, 7.544], [5.457, 6.235, 9.871], [2.283, 7.206, 12.869], [2.044, 7.754, 11.326], [10.437, 7.407, 7.302], [6.5, 1.535, 11.806], [5.292, 5.45, 5.77], [2.692, 6.386, 6.121], [2.549, 0.791, 9.264], [8.342, 5.941, 8.73], [6.885, 5.631, 9.415], [0.181, 3.551, 11.271], [0.071, 2.704, 6.462], [8.96, 0.892, 5.485], [1.928, 4.174, 9.52], [9.698, 9.713, 13.082], [5.359, 3.08, 16.553], [1.063, 8.916, 10.726], [9.948, 10.167, 5.953], [8.339, 5.241, 7.289], [8.464, 3.611, 5.271], [7.439, 1.583, 8.794], [6.887, 9.467, 11.232], [1.88, 9.944, 9.829], [5.343, 3.887, 11.45], [4.161, 2.634, 6.455], [5.199, 0.071, 7.604], [8.218, 5.172, 5.67], [0.951, 0.298, 5.951], [2.693, 2.35, 5.783], [10.4, 7.28, 5.671], [2.547, 5.174, 7.214], [3.906, 0.121, 8.582], [10.347, 8.45, 9.738], [8.208, 7.57, 8.57], [5.4, 6.366, 7.137], [3.919, 6.022, 5.087], [6.625, 0.3, 8.312], [1.715, 1.569, 8.112], [0.407, 9.634, 12.03], [4.995, 1.237, 6.478], [9.597, 8.398, 8.301], [3.162, 4.442, 8.542], [3.12, 7.67, 7.015], [1.366, 6.71, 5.269], [9.356, 4.485, 11.096], [2.105, 8.039, 16.328], [1.69, 9.908, 23.905], [1.691, 6.411, 23.909], [9.879, 7.376, 15.5], [1.234, 6.683, 17.501], [1.688, 2.908, 23.905], [3.767, 8.241, 19.774], [5.42, 9.901, 20.144], [9.458, 1.284, 19.491], [10.352, 4.751, 18.024], [0.107, 3.026, 20.206], [0.045, 6.349, 20.282], [0.998, 6.346, 13.257], [4.095, 4.661, 21.895], [4.286, 9.359, 15.428], [9.345, 4.666, 21.894], [2.841, 8.159, 23.48], [7.991, 3.36, 16.718], [7.143, 6.759, 16.658], [9.348, 8.158, 21.896], [10.086, 9.944, 20.138], [2.837, 1.159, 23.478], [6.616, 1.161, 22.092], [6.663, 4.747, 15.863], [0.255, 9.909, 22.376], [5.506, 6.41, 22.38], [9.391, 8.029, 19.838], [6.445, 6.6, 18.755], [9.342, 1.165, 21.893], [1.37, 4.661, 22.091], [9.381, 9.913, 23.844], [9.379, 2.913, 23.845], [5.188, 6.686, 20.233], [9.383, 6.41, 23.851], [9.603, 10.151, 17.238], [3.526, 3.12, 14.644], [6.314, 9.936, 18.286], [6.544, 2.788, 18.391], [6.62, 4.662, 22.089], [4.639, 5.969, 16.036], [4.838, 0.876, 17.806], [2.583, 3.875, 12.156], [4.091, 1.16, 21.895], [6.942, 6.41, 23.908], [4.132, 9.911, 23.853], [7.62, 0.915, 18.65], [1.558, 3.345, 18.638], [8.087, 1.161, 23.477], [2.249, 7.358, 19.014], [4.132, 6.408, 23.848], [8.091, 8.16, 23.479], [1.375, 8.16, 22.089], [2.838, 4.658, 23.479], [6.939, 2.912, 23.906], [6.622, 8.159, 22.091], [5.502, 2.912, 22.379], [6.941, 9.909, 23.906], [3.952, 1.097, 19.857], [0.234, 1.835, 17.953], [5.503, 9.909, 22.38], [8.061, 6.272, 19.852], [5.075, 8.166, 18.026], [0.252, 2.911, 22.376], [2.557, 5.025, 17.988], [8.089, 4.661, 23.479], [1.366, 1.16, 22.088], [8.739, 8.456, 16.628], [0.254, 6.411, 22.379], [5.493, 2.537, 20.037], [3.106, 4.588, 16.099], [4.097, 8.166, 21.898], [4.129, 2.91, 23.848], [2.593, 2.704, 16.999], [6.921, 7.855, 12.304], [9.841, 3.98, 16.159], [6.492, 7.584, 14.146], [10.099, 9.976, 14.617], [8.217, 3.126, 19.527], [3.966, 1.649, 16.06], [7.717, 8.507, 18.75], [8.996, 5.712, 12.117], [6.277, 4.772, 18.117], [9.666, 6.428, 13.81], [1.194, 5.123, 15.826], [2.838, 9.991, 19.702], [5.704, 6.615, 11.451], [2.707, 2.56, 19.892], [9.331, 4.723, 19.859], [0.013, 2.436, 15.177], [4.274, 4.395, 12.992], [5.519, 7.846, 15.853], [2.235, 10.699, 15.685], [8.689, 5.029, 14.911], [0.242, 0.747, 16.09], [6.866, 9.387, 16.379], [10.025, 7.598, 18.0]]}, "run_times": ["melt and quench of 2 cells with the learned potential PET-MAD, 64 runs (168 atoms): 2,210 to 6,397 s each on 4 vCPUs (AMD EPYC, Intel Xeon).", "r²SCAN relaxation, 126 runs (168 atoms): 108 to 1,826 s each on 16 vCPUs (AMD EPYC, Intel Xeon).", "HSE06 single point, 4 runs (168 atoms): 455 to 894 s each on 16 vCPUs (AMD EPYC, Intel Xeon)."]}